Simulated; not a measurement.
{"formula": "CsMnI2Cl", "space_group": "P4/mmm", "property": "effective masses", "method": {"name": "r²SCAN+U+rVV10 without spin–orbit coupling or phonons, as the bare bands' conductivity masses, averaged over each edge's carriers at 300 K", "program": "The DFT code and BoltzTraP2 26.3.1", "known_error": "We have no test on magnets, whose masses depend strongly on the functional and the U."}, "notes": ["A carrier's mass is the harmonic mean over directions.", "The distance to the next band is the least at one k-point, among the states within 0.1 eV of the edge.", "Spin–orbit coupling on its heavy atoms can change the masses markedly.", "The moments are held in their order, which a real crystal may have lost at 300 K. Another order, even of nearly the same energy, can halve or double a heavy mass.", "These masses can depend strongly on the U, and with the same U two codes differed by a quarter in one of our tests. Real carriers in such a crystal may hop as small polarons, which are left out.", "The remaining notes are on the crystal's structure and ground state.", "In our tests on five chlorides and bromides, the gap in r²SCAN with a U was up to 1.5 eV too narrow.", "With spin–orbit coupling a gap in r²SCAN+U+rVV10 is usually too narrow, so it needn't be nearer the real one than the gap without.", "r²SCAN+U+rVV10 can choose the wrong magnetic order, or give one to a crystal that really has none."], "caution": "The crystal's structure or ground state is in some doubt; see the notes after the results.", "values": {"electron_mass_mₑ": 0.3, "electron_masses_by_direction_mₑ": {"in the ab plane": 0.27, "along c": 0.39}, "electron_density_of_states_mass_mₑ": 0.3, "effective_density_of_conduction_states_at_300_K_per_cm3": 4e+18, "distance_to_the_next_conduction_band_of_its_spin_eV": 0.83, "hole_mass_mₑ": 1.0, "hole_masses_by_direction_mₑ": {"in the ab plane": 0.69, "along c": 11}, "hole_density_of_states_mass_mₑ": 1.5, "effective_density_of_valence_states_at_300_K_per_cm3": 4.5e+19, "distance_to_the_next_valence_band_of_its_spin_eV": 0.18}, "structure": {"cell": {"a": 5.887, "c": 5}, "sites": [["Cs", "1a", 0, 0, 0], ["Mn", "1d", 0.5, 0.5, 0.5], ["I", "2e", 0, 0.5, 0.5], ["Cl", "1c", 0.5, 0.5, 0]], "relaxed_in": "r²SCAN+U+rVV10 (U = 1.7 eV on Mn)", "starting_structure": "a calculated one from the Alexandria database"}, "ground_state": {"method": "r²SCAN+U+rVV10", "program": "dft", "energy_above_hull_meV_per_atom": 48, "magnetic_order": "antiferromagnetic"}, "notes_on_the_results": {"notes": ["The magnetic cell is twice as large as the crystal's primitive cell. That folds the bands, so the next band can be the same one, brought from another wavevector.", "The remaining notes are on the crystal's structure and ground state.", "The crystal's relaxation moved far from the starting structure.", "The crystal's relaxation began in space group I4cm with 10 atoms in the primitive cell, and ended within 0.03 Å of the higher symmetry of space group P4/mmm."]}, "run_times": {"this_property": ["r²SCAN+U+rVV10 single point with band energies, 6 runs (10 atoms, 5×5×5 k-mesh, spin-polarised): from 10 s (bands at 22 k-points) to 48 s (bands at 320 k-points) on 16 vCPUs (Intel Xeon), summing to 3.1 min.", "BoltzTraP2, band interpolation and Boltzmann transport (10 atoms, 16 bands, 395 irreducible k-points): 16 s on 4 vCPUs (AMD EPYC).", "Together these used 51 vCPU-minutes."]}}